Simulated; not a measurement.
{"formula": "MgScGaO4", "space_group": "Imma", "property": "dielectric response", "method": {"name": "r²SCAN perturbation theory, at 0 K", "program": "dft", "known_error": "In our tests against measurements, in r²SCAN, electronic permittivities under 5, in transition metals' compounds, were typically 10% off (4 crystals), and static ones under 20 were 4% off (85, mostly measured at room temperature)."}, "notes": ["The indices and the reflectance, at normal incidence, hold well below the gap and above the vibrations, and the polarisability is by Clausius and Mossotti's relation. A single permittivity is a mean over directions, and the single index and the reflectance follow from the mean electronic permittivity. The principal indices are listed lowest first, and the birefringence is their spread.", "Tensors have x along a and y in the plane of a and b, and a Born tensor is that of the atom at its site's listed position, with a row for each direction of the field. An element's sites are numbered in the structure's order.", "The listed frequencies are harmonic, at Γ and transverse, with each degenerate set given once. Stability away from Γ wasn't calculated.", "The remaining notes are on the crystal's structure and ground state.", "The gap in r²SCAN is typically 20 to 30% too narrow, by our tests."], "values": {"static_permittivity": 11.6, "electronic_permittivity": 3.72, "ionic_permittivity": 7.92, "refractive_index": 1.93, "principal_refractive_indices": [1.911, 1.937, 1.942], "birefringence": 0.031, "reflectance_below_the_gap": 0.101, "electronic_polarisability_Å3_per_formula_unit": 8.66, "static_permittivity_tensor": [[11.2, 0, 0], [0, 12.2, 0], [0, 0, 11.6]], "electronic_permittivity_tensor": [[3.65, 0, 0], [0, 3.75, 0], [0, 0, 3.77]], "born_charges_e": [{"site": "Mg", "mean": 2.06, "tensor": [[1.96, 0, 0.2], [0, 2.18, 0], [0.26, 0, 2.03]]}, {"site": "Sc", "mean": 3.72, "tensor": [[3.36, 0, 0], [0, 3.98, -0.33], [0, -0.29, 3.82]]}, {"site": "Ga", "mean": 3.07, "tensor": [[3.34, 0, 0], [0, 2.77, 0], [0, 0, 3.11]]}, {"site": "O1", "mean": -2.12, "tensor": [[-1.62, 0, 0], [0, -2.15, 0.45], [0, 0.36, -2.59]]}, {"site": "O2", "mean": -2.3, "tensor": [[-2.71, 0, 0.39], [0, -2.32, 0], [0.48, 0, -1.89]]}], "infrared_active_frequencies_cm-1": [152, 176, 211, 232, 238, 301, 369, 372, 384, 391, 403, 430, 443, 452, 497, 526, 541, 548, 549, 671], "permittivity_that_each_adds": [0.1, 0.12, 0.02, 0.15, 0.5, 0.32, 2.25, 0.75, 1.59, 0.18, 0.51, 0.07, 0.07, 0.01, 0.0, 0.14, 0.55, 0.32, 0.26, 0.01], "other_optical_frequencies_cm-1": [154, 191, 202, 212, 307, 309, 334, 356, 373, 392, 397, 474, 486, 487, 493, 566, 581, 621, 711], "highest_polar_longitudinal_frequency_cm-1": 742}, "structure": {"cell": {"a": 5.943, "b": 6.068, "c": 8.454}, "sites": [["Mg", "4c", 0.25, 0.25, 0.25], ["Sc", "4a", 0, 0, 0], ["Ga", "4e", 0, 0.25, 0.6293], ["O", "8h", 0, 0.007, 0.2468], ["O", "8i", 0.2435, 0.25, 0.0031]], "relaxed_in": "r²SCAN", "starting_structure": "a calculated one from the Alexandria database"}, "ground_state": {"method": "r²SCAN", "program": "dft", "energy_above_hull_meV_per_atom": 36, "magnetic_order": "none"}, "notes_on_the_results": {"notes": ["Of the 7.92 that the ions add to the mean permittivity, 2.25 comes from the vibration at 369 cm⁻¹ (kinetic energy 64% O, 22% Mg and 13% Sc), 1.59 from that at 384 cm⁻¹ (53% O, 33% Mg and 14% Sc) and 0.75 from that at 372 cm⁻¹ (57% O and 33% Mg). The lowest vibration that adds 0.1 or more is at 176 cm⁻¹ (61% Mg, 21% Sc and 17% O), and adds 0.12. The polar vibrations' mean frequency, weighted by what each adds and taken over inverse squares, is 356 cm⁻¹. That leaves out those under 176 cm⁻¹, which together add only 0.10.", "The lowest optical vibration's kinetic energy is 65% Sc, 20% Mg and 13% O, and the highest one's 100% O.", "The structure's symmetry forbids piezoelectricity."]}, "run_times": {"this_property": ["r²SCAN DFPT Γ-point phonons, permittivity and Born charges with their ground state (14 atoms, 4×4×4 k-mesh, further k-points of its own for the field's response): 21 s on 16 vCPUs (AMD EPYC)."]}}